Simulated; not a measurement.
{"formula": "Na2AgAs", "space_group": "Cmcm", "property": "elastic stiffness", "method": {"name": "r²SCAN, from the stresses under strains of about 1% with the atoms relaxed, at 0 K", "program": "dft", "known_error": "In our tests of r²SCAN on semiconductors and insulators without moments, the bulk modulus was typically 6% from the measured one (167 crystals), and the shear modulus 4%, mostly too high (57)."}, "notes": ["The constants are the independent ones, in Voigt's notation, with x along a and y in the plane of a and b.", "The first three moduli are a polycrystal's, as Hill's means of Reuss's and Voigt's bounds, and they give the sound speeds and the Debye temperature. The hydrostatic bulk modulus is a single crystal's, in the limit of zero pressure. The minimum conductivity is Cahill's estimate of what vibrations alone would carry in the same solid fully disordered, at high temperature, and isn't the crystal's.", "An elastically stable crystal can still have unstable vibrations.", "The remaining notes are on the crystal's structure and ground state.", "A measured crystal that otherwise matches it is reported with a distortion to a lower symmetry, which the calculated one lacks."], "values": {"bulk_modulus_GPa": 32.2, "shear_modulus_GPa": 18.6, "young_modulus_GPa": 46.9, "poisson_ratio": 0.26, "elastically_stable": true, "elastic_constants_GPa": {"C11": 64.2, "C12": 8.8, "C13": 6.3, "C22": 66.9, "C23": 31.6, "C33": 68.9, "C44": 30.5, "C55": 10.0, "C66": 12.0}, "density_g_per_cm3": 4.18, "hydrostatic_bulk_modulus_GPa": 31.8, "bulk_modulus_bounds_GPa": [31.8, 32.6], "shear_modulus_bounds_GPa": [16.6, 20.7], "universal_anisotropy_index": 1.3, "bulk_over_shear_modulus": 1.73, "young_moduli_along_x_y_z_GPa": [63.0, 51.9, 53.9], "linear_compressibilities_along_x_y_z_per_TPa": [13.5, 8.81, 9.24], "longitudinal_sound_speed_km_per_s": 3.69, "transverse_sound_speed_km_per_s": 2.11, "mean_sound_speed_km_per_s": 2.35, "debye_temperature_K": 247, "minimum_lattice_thermal_conductivity_W_per_m_K": 0.55}, "structure": {"cell": {"a": 8.776, "b": 7.395, "c": 5.595}, "sites": [["Na", "8g", 0.1765, 0.355, 0.25], ["Ag", "4a", 0, 0, 0], ["As", "4c", 0, 0.7135, 0.25]], "relaxed_in": "r²SCAN", "starting_structure": "a measured one from the Crystallography Open Database"}, "ground_state": {"method": "r²SCAN", "program": "dft", "energy_above_hull_meV_per_atom": 0, "magnetic_order": "none"}, "notes_on_the_results": {"notes": ["The remaining notes are on the crystal's structure and ground state.", "The crystal's relaxation began in space group C222_1 with 8 atoms in the primitive cell, and ended within 0.03 Å of the higher symmetry of space group Cmcm.", "At its size, the gap in r²SCAN is typically 20 to 40% too narrow, by our tests, and can be under half the real one."]}, "run_times": {"this_property": ["r²SCAN relaxation in a fixed cell for the elastic constants, 3 runs (8 atoms, 96 k-points): from 8 s to 10 s (both of those: 3 steps) on 16 vCPUs (AMD EPYC), summing to 27 s.", "r²SCAN relaxation in a fixed cell for the elastic constants, 4 runs (8 atoms, 96 k-points): from 18 s (2 steps) to 33 s (3 steps) on 4 vCPUs (AMD EPYC), summing to 1.8 min.", "Together these used 15 vCPU-minutes."]}}